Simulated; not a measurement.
{"formula": "Na6O(AsO4)Br", "space_group": "F-43m", "property": "band gap", "method": {"name": "HSE06, without phonons or spin–orbit coupling, but for the values that name the coupling", "program": "dft", "known_error": "In our tests on 150 semiconductors to which it gave 1 to 4 eV, HSE06 missed the measured gap by 0.3 eV on average, and was up to about 1 eV too narrow in ionic ones."}, "structure": {"cell": {"a": 9.541}, "sites": [["Na", "24f", 0.2349, 0, 0], ["As", "4c", 0.25, 0.25, 0.25], ["O", "4a", 0, 0, 0], ["O", "16e", 0.3527, 0.3527, 0.3527], ["Br", "4d", 0.75, 0.75, 0.75]], "relaxed_in": "r²SCAN", "starting_structure": "a calculated one, made by putting other elements into a structure from the Materials Project or the Crystallography Open Database and relaxing it with the learned potential PET-OMat"}, "values": {"band_gap_eV": 3.58, "gap_type": "indirect", "valence_top_at": "W", "conduction_bottom_at": "Γ", "least_direct_gap_eV": 3.62, "least_direct_gap_at": "Γ", "band_gap_with_spin_orbit_eV": 3.58}, "ground_state": {"method": "r²SCAN", "program": "dft", "energy_above_hull_meV_per_atom": 7, "band_gap_eV": 2.6, "magnetic_order": "none"}, "notes_on_the_results": {"notes": ["Spin–orbit coupling doesn't change the gap in r²SCAN on this structure, and so is taken not to change HSE06's."]}, "run_times": {"this_property": ["HSE06 single point (13 atoms, 4×4×4 k-mesh): 15 s on 16 vCPUs (Intel Xeon).", "r²SCAN+SOC single point with band energies (13 atoms, 4×4×4 k-mesh, with a search for the band edges over many further k-points): 31 s on 16 vCPUs (Intel Xeon).", "Together these used 12 vCPU-minutes.", "Of these, the runs added for a study of the band edges with spin–orbit coupling (methods run: r²SCAN+SOC) used 8.3 vCPU-minutes.", "A calculation may also rest on runs that weren't added for it."]}}